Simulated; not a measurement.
{"formula": "Y3In", "space_group": "Immm", "property": "Bader charges", "method": {"name": "r²SCAN, with Bader's analysis of the density", "program": "our DFT code", "known_error": "In our tests on over 100 crystals, our DFT code's and VASP's mean charges of an element differed by 0.01 e in the median, and by about 0.3 e at most, in perchlorates, where our DFT code's match a calculation with all the electrons."}, "notes": ["A Bader charge is not an oxidation state: in a salt it's usually smaller, and in an alloy it also counts how the atoms share the space.", "Our own script averages the atoms' charges, and gives any maximum of the density on a bond between two like atoms of a non-metal or metalloid to those atoms.", "Electrons between the atoms, as in an electride, count as an atom's unless the density has a maximum there."], "caution": "Some of these results are doubtful; see the notes after them.", "structure": {"cell": {"a": 3.916, "b": 5.318, "c": 11.483}, "sites": [["Y", "2a", 0, 0, 0], ["Y", "4j", 0.5, 0, 0.2796], ["In", "2c", 0.5, 0.5, 0]], "relaxed_in": "r²SCAN", "starting_structure": "a calculated one from the Alexandria database"}, "values": {"mean_charges_e": {"Y": null, "In": -2.14}, "mean_basin_volumes_Å3": {"Y": 23.7, "In": 42.7}, "electrons_outside_the_atoms_per_formula_unit": null}, "ground_state": {"method": "r²SCAN", "program": "our DFT code", "energy_above_hull_meV_per_atom": 45, "magnetic_order": "none"}, "notes_on_the_results": {"notes": ["The density has maxima away from the nuclei, whose 0.61 electrons per formula unit belong to no atom.", "Some are so faint that a small change of the density could remove them. Y has +0.92 e with them and about +0.71 without, so its charge is not settled.", "The basins leave out 5% of the cell, where the density is under 0.001 electrons per bohr³ or belongs to no atom.", "The remaining notes are on the crystal's structure and ground state.", "Another structure of this formula, one from the Materials Project in space group P6_3/mmc, lies 25 meV per atom below the crystal."]}, "run_times": {"this_property": ["Our DFT code, r²SCAN single point with Bader charges (4 atoms, 2,000 k-points): 45 s on 4 vCPUs (Intel Xeon)."]}}